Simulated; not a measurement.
{"series": "The residual resistivity of TaSi2 (C40) as it loses its order", "what_changes": "the long-range chemical order, and lastly the lattice", "about": "These values are gathered from the members' own records, and the series may have further members that aren't given here. A pair of members is compared in the methods that have both. The methods disagree on it if two put it in opposite orders, each by more than any stated margin, and it's otherwise too close to tell if one is within that margin. Signs are counted likewise. A percentage is null where the mean size is within the margin. Agreement between methods doesn't show that they're right.", "quantities": [{"quantity": "the residual resistivity, in µΩ·cm", "methods_and_checks": [{"for": ["an order of 0.90", "an order of 0.76", "an order of 0.50"], "about": "The Kubo–Greenwood formula on plane-wave DFT in VASP, with our own extrapolation from an added scattering rate η to none, in three random supercells of about 200 sites, with their atoms at rest after relaxations by a learned potential and then PBEsol. The cells' scatter leaves a value unsure by several per cent or more, in all the methods alike, so close members' order is unsure. We didn't calculate whether a crystal would hold so much disorder. We compared about 680 of our results with about 3 defects for each 100 sites, in PBEsol, with the dilute limit by another method and program, which they needn't match exactly. In hosts with ample carriers, about 530 defects with no spin gave a median of 0.99 times that limit, with four fifths between 0.78 and 1.22 times, and all between 0.3 and 2.5. Another 70 weak scatterers, whose limit is under 5 µΩ·cm, gave 0.8 to 2.3 times, and 34 that were run with spin 0.2 to 1.9. In semimetals and other hosts with few carriers, 46 gave 0.1 to 3.3 times. That leaves out the cases that we call unresolved and ten whose guests lay in another place, and no larger amount was compared. The functionals share these errors, so their spread is no bound on them. This method narrowly passed its lab check on crystals. r²SCAN (or PBEsol, for three with moments) was off by a factor of 1.32 on average, where our limit for passing is 1.35, against the measured residual resistivities of 21 crystals with 2 to 26% of vacancies or solutes. It gave 0.6 to 1.3 times the measured value, but 3.5 times for one nitride whose perfect crystal is unstable. It put in the right order all ten pairs that differ only in amount, and whose measured values differ by over 20%. None had interstitials or exchanged atoms, and none was of NiAl, TiN, Ru, Mo, Rh or Ir."}, {"for": ["amorphous"], "about": "The Kubo–Greenwood formula on plane-wave DFT in VASP, with our own extrapolation from an added scattering rate η to none, in three glasses of about 140 atoms that a learned potential quenched, with their atoms at rest after relaxations by a learned potential and then PBEsol. The cells' scatter leaves a value unsure by several per cent or more, in all the methods alike, so close members' order is unsure. We haven't tested the size of the glass's cell, or the speed of its quench. This method missed its lab check on glasses. r²SCAN (or PBEsol, for one with moments) was off by a factor of 1.5 on average, where our limit for passing is 1.35, against the measured resistivities of 14 amorphous alloys of transition metals with Si, Al or N. It was too low for 12 of them, and sevenfold too low for the richest in Si. It also put two of Ti with Si in the wrong order, among three pairs that differ only in composition. All were of two elements, only one had N, and none had Cu, Ru, Rh, Ir, B, C, O or two transition metals."}], "members": [{"member": "an order of 0.90", "r²SCAN": 140.0, "PBEsol": 136.0, "LDA": 138.0}, {"member": "an order of 0.76", "r²SCAN": 187.0, "PBEsol": 179.0, "LDA": 179.0}, {"member": "an order of 0.50", "note": "In the relaxation up to 24% of a cell's atoms on sites moved by over 0.6 Å, so the lattice has partly rebuilt itself, and the name says only how it began. A cell changed its shape by 3%, which a film's surroundings might not allow.", "r²SCAN": 170.0, "PBEsol": 163.0, "LDA": 164.0}, {"member": "amorphous", "note": "In our lab check, glasses with 65% of Si or more came out too low, by up to sevenfold.", "r²SCAN": 189.0, "PBEsol": 179.0, "LDA": 179.0}], "agreement": {"margin": 2.0, "all methods": {"on_each_member's_sign": {"agree": 4, "disagree": 0}, "on_each_pair's_order": {"agree": 5, "disagree": 0, "too_close_to_tell": 1}}, "PBEsol against r²SCAN": {"on_each_member's_sign": {"agree": 4, "disagree": 0}, "on_each_pair's_order": {"agree": 5, "disagree": 0, "too_close_to_tell": 1}, "mean_difference": -7.25, "mean_absolute_difference_as_percent_of_the_mean_size": 4.2, "mean_absolute_difference_in_changes_between_members_as_percent_of_their_mean_size": 11.6}, "LDA against r²SCAN": {"on_each_member's_sign": {"agree": 4, "disagree": 0}, "on_each_pair's_order": {"agree": 5, "disagree": 0, "too_close_to_tell": 1}, "mean_difference": -6.5, "mean_absolute_difference_as_percent_of_the_mean_size": 3.8, "mean_absolute_difference_in_changes_between_members_as_percent_of_their_mean_size": 15.9}}}]}